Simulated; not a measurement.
{"formula": "TlAgCeCl6", "space_group": "P-31c", "property": "effective masses", "method": {"name": "r²SCAN+rVV10 without spin–orbit coupling or phonons, as the bare bands' conductivity masses, averaged over each edge's carriers at 300 K", "program": "The DFT code and BoltzTraP2 26.3.1"}, "notes": ["A carrier's mass is the harmonic mean over directions.", "The distance to the next band is the least at one k-point, among the states within 0.1 eV of the edge.", "A density-of-states mass gives the effective density of states at 300 K, and can lie under the conductivity mass where a band isn't parabolic.", "Spin–orbit coupling on its heavy atoms can change the masses markedly.", "Values are capped at 50 mₑ. A heavier mass is only rough, and the interpolation's noise can make it far too light.", "Coordinates of k are in the reciprocal axes of the conventional cell.", "The remaining notes are on the crystal's structure and ground state.", "r²SCAN+rVV10 puts Cu's and Ag's filled d levels too high, so such a compound's gap is typically 1 to 2 eV too narrow, and can close.", "With spin–orbit coupling a gap in r²SCAN+rVV10 is usually too narrow, so it needn't be nearer the real one than the gap without."], "caution": "Some of these results are doubtful; see the notes after them.", "structure": {"cell": {"a": 6.851, "c": 13.601}, "sites": [["Tl", "2b", 0, 0, 0], ["Ag", "2c", "1/3", "2/3", 0.25], ["Ce", "2d", "2/3", "1/3", 0.25], ["Cl", "12i", 0.0086, 0.3688, 0.6358]], "relaxed_in": "r²SCAN+rVV10", "starting_structure": "a calculated one from the Alexandria database"}, "values": {"electron_mass_mₑ": "over 50", "electron_masses_by_direction_mₑ": {"in the ab plane": "over 50", "along c": "over 50"}, "electron_density_of_states_mass_mₑ": 42, "effective_density_of_conduction_states_at_300_K_per_cm3": 6.9e+21, "conduction_bottom_at": "Γ", "distance_to_the_next_conduction_band_eV": 0.0, "hole_mass_mₑ": 2.2, "hole_masses_by_direction_mₑ": {"in the ab plane": 2.3, "along c": 2.1}, "hole_density_of_states_mass_mₑ": 3.2, "effective_density_of_valence_states_at_300_K_per_cm3": 1.4e+20, "valence_top_at": "near k = (0.66, −0.33, 0.5)", "distance_to_the_next_valence_band_eV": 0.04}, "ground_state": {"method": "r²SCAN+rVV10", "program": "dft", "energy_above_hull_meV_per_atom": 47, "magnetic_order": "none"}, "notes_on_the_results": {"notes": ["The conduction band comes within 0.02 eV of its bottom at a point near k = (0.66, −0.33, 0.5) too.", "Electrons, whose edge lies at Γ: 12000 mₑ in the ab plane and 9900 along c, with a harmonic mean of 11000. Their band comes within 0.02 eV of that edge at a point near k = (0.66, −0.33, 0.5), where the gap counts as direct. Their density-of-states mass, with all bands and valleys, is 42.3 mₑ. Two bands meet at the edge, to within 5 meV.", "With spin–orbit coupling the conduction bottom is at M, so the electrons' masses may differ from these.", "The gap of these bands, 0.60 eV, is well under HSE06's with spin–orbit coupling, 1.57, so their edges may be other states than the real ones, or have other shapes.", "The conduction band may be cerium's 4f, which r²SCAN misplaces."], "on_the_method": {"known_error": "We have no test on bands as narrow as its electrons', whose masses depend strongly on the functional, and whose real carriers often hop as small polarons."}}, "run_times": {"this_property": ["r²SCAN+rVV10 single point with band energies, 6 runs (18 atoms, 48 k-points): from 9 s (bands at 17 k-points) to 37 s (bands at 71 k-points) on 16 vCPUs, summing to 2.3 min.", "r²SCAN+rVV10 single point with band energies (18 atoms, 48 k-points, bands at 2 k-points): 24 s on 4 vCPUs (Intel Xeon).", "BoltzTraP2, band interpolation and Boltzmann transport (18 atoms, 18 bands, 195 irreducible k-points): 12 s on 4 vCPUs (AMD EPYC).", "Together these used 39 vCPU-minutes."]}}